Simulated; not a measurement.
{"formula": "PuCoBC", "space_group": "P4/nmm", "property": "orbital make-up of the electronic states", "method": {"name": "r²SCAN, with Löwdin's projections of the states", "program": "our DFT code", "known_error": "In our tests on 61 crystals, our DFT code and VASP agreed within 0.05 eV on a centre and 1 point on a share nine times in ten, but another choice of orbitals often changes a share by 10 to 60% of itself, and typically moves a centre by 0.1 eV, or by 0.3 for an early metal's d and 0.7 for a metal's p."}, "notes": ["Our DFT code projects the states on free atoms' orbitals, made orthogonal by Löwdin's method, and our own script averages over energy, so counts and shares are approximate.", "A shell's centre is the mean energy of the middle 80% of its filled states, over all its element's atoms, and its marks are the means around their 10% and 90% points. Its count includes its share of the bonds, so a formally empty shell has one too.", "Energies are from the Fermi level, and states are counted down to −12 eV, or −17 for Pu 6d, B 2p and C 2p. A shell may have gaps between its marks, so its centre is a mean and needn't be a level. Weight in a distant band can pull a mark far out, and the centre too.", "In reality the 5f states of Pu are much changed by spin–orbit coupling and by correlation, which are left out, so their figures are only a rough guide.", "Densities of states are of both spins, and are converged to about 5%, except beside narrow peaks and in dips. Those at the Fermi level are averaged over about 0.1 eV, so beside a steep edge they take in its tail.", "The rest of the states lies in shells that aren't named, such as most elements' outer s, or in no orbital, as between the atoms. Most metals' empty p shells aren't projected on, so their neighbours' counts and shares take in part of that weight.", "The d shell of Pu is wide enough to take in part of the neighbours' states, so its weight in the filled states and at the Fermi level can be too high.", "The remaining notes are on the crystal's structure and ground state.", "r²SCAN puts the magnetic metals Cr, Fe and Co too low in energy beside many of their compounds, so one that has been made can seem unstable, most of all where that element is among its competing phases.", "A partly filled 5f shell has several states in r²SCAN, and a calculation can end in one that is up to 0.1 eV per atom above the lowest, with another gap and another ranking of the magnetic orders. In our tests, r²SCAN's volumes for metals with moments on plutonium ran from 6% too small to 10% too large.", "The ground state's moments on plutonium are the spins alone, without the orbital moments that spin–orbit coupling brings. The real moments on plutonium, and their order, may be quite different, and in many such metals they vanish.", "DFT can miss strong correlation in the 5f bands of plutonium, so the real states at the Fermi level may be quite different.", "r²SCAN can give a metal moments that are too large, or that the real one lacks, and can choose the wrong order."], "values": {"filled_shells": {"Pu 6d": {"electrons_per_atom": 2.4, "centre_eV": null, "lower_mark_eV": null, "upper_mark_eV": -0.9}, "Pu 5f": {"electrons_per_atom": 5.0, "centre_eV": -1.42, "lower_mark_eV": -2.7, "upper_mark_eV": -0.5}, "Co 3d": {"electrons_per_atom": 7.8, "centre_eV": -1.76, "lower_mark_eV": -4.1, "upper_mark_eV": -0.5}, "B 2p": {"electrons_per_atom": 2.4, "centre_eV": -4.01, "lower_mark_eV": null, "upper_mark_eV": -1.4}, "C 2p": {"electrons_per_atom": 3.0, "centre_eV": -2.74, "lower_mark_eV": -5.9, "upper_mark_eV": -0.8}}, "states_at_the_fermi_level_per_eV_per_atom": 0.7, "mean_states_per_eV_per_atom_in_ranges_from_the_fermi_level": {"−1.5 to 0 eV": 1.38, "−0.3 to 0 eV": 0.63, "0 to 0.3 eV": 0.83, "0 to 1.5 eV": 0.77}, "shares_at_the_fermi_level_percent": {"Pu 5f": 57, "Co 3d": 19, "Pu 6d": 8, "B 2p": 6, "C 2p": 6, "the rest": 4}, "states_at_the_fermi_level_per_eV_per_atom_of_its_element": {"Pu 6d": 0.23, "Pu 5f": 1.59, "Co 3d": 0.53, "B 2p": 0.17, "C 2p": 0.16}}, "structure": {"origin_choice": 2, "cell": {"a": 3.58, "c": 7.393}, "sites": [["Pu", "2c", 0.25, 0.25, 0.3262], ["Co", "2a", 0.75, 0.25, 0], ["B", "2c", 0.25, 0.25, 0.8615], ["C", "2c", 0.25, 0.25, 0.648]], "relaxed_in": "r²SCAN", "starting_structure": "a calculated one from the Alexandria database"}, "ground_state": {"method": "r²SCAN", "program": "our DFT code", "energy_above_hull_meV_per_atom": 16, "magnetic_order": "ferrimagnetic"}, "notes_on_the_results": {"notes": ["Part of Pu 6d lies far down, among the s bands, which pull its lower mark down to −10.5 eV, and can pull its centre too, which comes out at −3.81 eV, so neither is given as a value.", "Part of B 2p lies far down, among the s bands, which pull its lower mark down to −8.2 eV, so that isn't given as a value.", "Within 1.5 eV of the Fermi level the density of states, per eV and atom and averaged over about 0.1 eV, is highest (2.12) at −1.40 eV. It stays above half of that from −2.23 to −0.43 eV, which reaches beyond those 1.5 eV. Within 1.5 eV of the Fermi level it is lowest (0.55) at the upper end of that range."]}, "run_times": {"this_property": ["Our DFT code, r²SCAN single point with density of states (8 atoms, 500 k-points, 2,916-point k-mesh for the density of states, spin-polarised): 79 s on 16 vCPUs (Intel Xeon)."]}}